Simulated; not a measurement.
{"formula": "Mn6FeCo5", "space_group": "Immm", "property": "magnetic ground state among collinear orders", "method": {"name": "r²SCAN", "program": "dft", "known_error": "On metals of V to Ni other than oxides and halides in our tests, it told rightly whether a magnet has a net moment or is an antiferromagnet in 82 of 96, made strong magnets' net moments 14% too large on average, and gave moments to 13 of 22 that have no magnetic order. Its competing phases and elements may have used one too. Put on one zero, their energies agreed within 0.13 meV per atom in nine of ten, but about one magnetic run in fifty ended in another state."}, "notes": ["The moments are spins alone, and a site's is that within a sphere whose radius is about 0.4 of its atom's shortest bond.", "A label such as Mn1 counts that element's sites, in the structure's order.", "The polarisation is averaged over about 0.1 eV.", "Moments that are too large can reverse the polarisation's sign, as they do in iron.", "r²SCAN puts the magnetic metals Cr, Fe and Co too low in energy beside many of their compounds, so one that has been made can seem unstable, most of all where that element is among its competing phases.", "In our tests r²SCAN made most magnetic metals' net moments too large, a few by over half. A weak moment can be several times too large, and even a large one may not be real.", "r²SCAN's large moments on Mn made several metals' volumes over 5% too large in our tests."], "caution": "Some of these results are doubtful; see the notes after them.", "values": {"magnetic_order": "ferrimagnetic", "kind_of_order_is_decided_in_this_method": true, "net_moment_μB_per_formula_unit": 23.07, "magnetisation_T": 1.89, "site_moments_μB": {"Mn1": 3.18, "Mn2": 3.16, "Fe": -2.64, "Co1": 1.5, "Co2": 1.44, "Co3": 1.44}, "spin_polarisation_at_fermi_level_percent": 88, "list_of_orders": [{"order": "the ground state's order (spins opposed in none of the Co1–Mn1 pairs at 2.46 Å, none of the Co2–Mn2 pairs at 2.46 Å, none of the Co1–Mn2 pairs at 2.50 Å and all of the Fe–Mn1 pairs at 2.52 Å)", "energy_meV_per_magnetic_atom": 0}, {"order": "the ground state's order (spins opposed in none of the Co1–Mn1 pairs at 2.46 Å, none of the Co2–Mn2 pairs at 2.46 Å, none of the Co1–Mn2 pairs at 2.50 Å and all of the Fe–Mn1 pairs at 2.52 Å) with other moments on Fe", "energy_meV_per_magnetic_atom": 17.7}, {"order": "parallel spins", "energy_meV_per_magnetic_atom": 48}, {"order": "spins opposed in all of the Co1–Mn1 pairs at 2.46 Å, none of the Co2–Mn2 pairs at 2.46 Å, all of the Co1–Mn2 pairs at 2.50 Å and none of the Fe–Mn1 pairs at 2.52 Å", "energy_meV_per_magnetic_atom": 106}]}, "structure": {"cell": {"a": 4.058, "b": 5.761, "c": 12.16}, "sites": [["Mn", "4g", 0, 0.2597, 0], ["Mn", "8l", 0, 0.2452, 0.33], ["Fe", "2b", 0, 0.5, 0.5], ["Co", "2c", 0.5, 0.5, 0], ["Co", "4i", 0, 0, 0.1642], ["Co", "4j", 0.5, 0, 0.3329]], "relaxed_in": "r²SCAN", "starting_structure": "a calculated one from the Alexandria database"}, "ground_state": {"method": "r²SCAN", "program": "dft", "energy_above_hull_meV_per_atom": 132}, "notes_on_the_results": {"notes": ["By their coarse meshes of k-points, the list's energies can be several meV off.", "Spins are parallel out to 2.51 Å, and opposed in all of the Fe–Mn1 pairs at 2.52 Å and in all of the Fe–Mn2 pairs at 2.54 Å.", "This is the lowest state found from 66 collinear starts. The list's distances and energies, per Mn or Fe or Co atom, are from rougher runs with fewer k-points, on the structure relaxed from parallel spins. Some spins of a parallel start turned over by themselves, so there is no relaxed parallel state to compare with. The list leaves out further states, from +55 up."]}}